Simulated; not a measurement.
{"title": "Electromigration barriers: the Al vacancy on Al3Nb(110)", "crystal": {"formula": "Al3Nb", "structure": "D022", "space group": "I4/mmm (139)", "r²SCAN conventional cell's edges in Å, and its angles": [3.834, 3.834, 8.579, 90.0, 90.0, 90.0]}, "face": "An ideal cut, bare and relaxed, with no search for a reconstruction or segregation. It has Al outermost. Of this plane's 2 ideal cuts it's the lowest in r²SCAN, at the exact composition. Those cuts are all between whole layers. A face with only part of its top layer wasn't among them, and can be lower.", "method": "Plane-wave PAW DFT, in a periodic slab of 64 atoms, 9.4 Å thick, with its lowest layers held, about 15 Å of vacuum and a dipole correction, at the perfect crystal's lattice at 0 K, with no spin–orbit coupling or zero-point energy. The learned potential PET-MAD proposed the starting structures, and gives none of the values. Structures and vibrations are r²SCAN's, without spin, with 0.25 eV of Gaussian smearing and k-points about 0.21 Å⁻¹ apart. Energies are single points on an interpolated mesh that is twice as fine, extrapolated from 0.15 eV of smearing to none, each with a search for lower electronic and magnetic states at 0.31 Å⁻¹. PBEsol and RPBE take those structures, scaled to their own volumes of the crystal. The smooth cutoff's middle is 360 eV in r²SCAN and 360 eV in the others.", "lab_check": "This method missed its lab check. The main method differed from 11 measured barriers of a metal's own adatom, on faces of Al, Cu, Ir, Rh and W, by 22% on average (9 too high), and gave no value for 1 more. Our limit for passing is 20%. Vacancies, formation energies and compounds' faces are unchecked.", "our_tests": "In r²SCAN, on pure metals, larger slabs moved 47 defects' easiest barriers on average by 5% of their mean size (0.29 eV at most, and 8 by over 10%), their formation energies by 10% (0.22 eV, and 22), and 39 activation energies by 4% (0.28 eV, and 7). Denser k-points moved barriers and activation energies by under 1% on average, and δD's prefactor by up to twofold. Compounds' faces weren't tested so. A search can miss a lower form or route. ", "about": "As this defect travels it carries 1 Al atom the other way. A migration barrier is the highest saddle of the lowest route found on which the defect advances without end, over the lowest form that has the same atoms, which needn't lie on that route. How much it carries depends on its number too, so the activation energy adds its formation energy, with atoms taken from or given to the bulk. That is an effective energy at 300 °C, with the chemical potentials that the bulk's single defects set at the exact composition. δD is its number per area in equilibrium, with its vibrations' entropy, times its diffusion coefficient and an atom's volume, on a terrace with no steps or thermal expansion. Neither δD nor the activation energy is given where it forms for under 0.15 eV in this slab, since a face with so cheap a defect wouldn't stay as it was cut. Rates are from classical harmonic transition-state theory, with the forms in equilibrium with each other, and are poor for barriers under about 0.15 eV. All methods use r²SCAN's vibrations of all the free atoms, in which any mode under 0.9 THz counts as that, but for a saddle's unstable one. Diffusion is that of a walk on the listed hops. A hop with no prefactor of its own takes that of r²SCAN's limiting one, and a form with no vibrations of its own takes the entropy of r²SCAN's lowest. The walk's count of parallel paths can be threefold off. The temperatures stand for a working chip, an accelerated test and the hottest step in making its wiring, at zero pressure. The current's force isn't calculated here. Lengths are in Å, volumes in Å³, charges in e and moments in μB. Bader charges are rough, and are left out where the program found their basins unstable.", "search": {"about": "The potential tried hops of near atoms of either element into an empty site, and of two in a chain where one alone fell back. The defect had to stay within about 5 Å across, with at most three further misplaced atoms or empty sites, and no deeper than 1.6 Å. It sought no saddle over 7 eV. r²SCAN screened the likely hops by single points, and refined the lowest routes by climbing-image elastic bands.", "on the potential": {"forms": 10, "elastic bands": 17}, "in r²SCAN": {"single points": 8, "relaxations": 2, "elastic bands": 2}}, "supercell": [[10.1489, 0.0, 0.0], [4.3537, 9.1676, 0.0], [0.0, 0.0, 24.0]], "top layers of the clean face, in r²SCAN": {"Al": {}, "Nb": {}}, "forms, with energies over each method's lowest": [{"form": 1, "energy, eV": {"r²SCAN": 0.0, "PBEsol": 0.0, "RPBE": 0.0}, "in r²SCAN": {"parts": [{"part": "Al vacancy", "site's depth under the top": 0.0, "neighbours": {"Al": "1 at 2.47, 4 at 2.72", "Nb": "2 at 2.86"}, "neighbours in the perfect cell": {"Al": "1 at 2.62, 2 at 2.71, 2 at 2.74", "Nb": "2 at 2.82"}}], "structure": {"elements, in order": "Al24Nb8Al23Nb8", "positions": [[0.0, 0.0, 6.5], [2.5372, 0.0, 7.8557], [1.0884, 2.2919, 7.8557], [3.6257, 2.2919, 9.2114], [1.0884, 2.2919, 10.5671], [2.5372, 0.0, 10.5671], [2.1769, 4.5838, 6.5], [4.7141, 4.5838, 7.8557], [3.2653, 6.8757, 7.8557], [5.8025, 6.8757, 9.2114], [3.2653, 6.8757, 10.5671], [4.7141, 4.5838, 10.5671], [5.0744, 0.0, 6.5], [7.6117, 0.0, 7.8557], [6.1629, 2.2919, 7.8557], [8.7001, 2.2919, 9.2114], [6.1629, 2.2919, 10.5671], [7.6117, 0.0, 10.5671], [7.2513, 4.5838, 6.5], [9.7885, 4.5838, 7.8557], [8.3397, 6.8757, 7.8557], [10.877, 6.8757, 9.2114], [8.3397, 6.8757, 10.5671], [9.7885, 4.5838, 10.5671], [3.6257, 2.2919, 6.5], [0.0, 0.0, 9.2114], [5.8025, 6.8757, 6.5], [2.1769, 4.5838, 9.2114], [8.7001, 2.2919, 6.5], [5.0744, 0.0, 9.2114], [10.877, 6.8757, 6.5], [7.2513, 4.5838, 9.2114], [0.0103, 0.0062, 11.9107], [2.5321, 0.0003, 13.2354], [1.0889, 2.2907, 13.4032], [3.59, 2.2726, 14.7986], [2.5182, -0.0247, 15.831], [2.1679, 4.5763, 11.9105], [4.7017, 4.5881, 13.2447], [3.266, 6.8745, 13.247], [5.7929, 6.8524, 14.8205], [3.2665, 6.8739, 15.8497], [4.6647, 4.5621, 15.8759], [5.0733, -0.0004, 11.9114], [7.6257, -0.0067, 13.2447], [6.1633, 2.2906, 13.2467], [8.7351, 2.3069, 14.7979], [6.1632, 2.2898, 15.8698], [7.6622, 0.0176, 15.8761], [7.2532, 4.5827, 11.9114], [9.7952, 4.5813, 13.2353], [8.3403, 6.8744, 13.2484], [10.8881, 6.8952, 14.8205], [8.3407, 6.8734, 15.8589], [9.8097, 4.6033, 15.8307], [3.6266, 2.2874, 11.9306], [0.0235, -0.0392, 14.5986], [5.8039, 6.8676, 11.9233], [2.1551, 4.62, 14.5984], [8.7, 2.2947, 11.9303], [5.0865, 0.0037, 14.6406], [10.8765, 6.8824, 11.9231], [7.2407, 4.5764, 14.6407]]}}}, {"form": 2, "energy, eV": {"r²SCAN": 1.08, "PBEsol": 1.08, "RPBE": 0.96}, "in r²SCAN": {"parts": [{"part": "Al vacancy", "site's depth under the top": 1.0}]}}], "hops, with energies likewise": [{"hop": 1, "from form": 1, "to form": 1, "moves": ["Al goes 2.73 Å, from Al's site to Al's site"], "saddle, eV": {"r²SCAN": 0.8, "PBEsol": 0.7, "RPBE": 0.69}, "r²SCAN Vineyard prefactor from form 1, THz": 7.5}, {"hop": 2, "from form": 2, "to form": 1, "moves": ["Al goes 2.56 Å, from Al's site to Al's site"], "saddle, eV": {"r²SCAN": 1.16, "PBEsol": 1.13, "RPBE": 1.03}, "r²SCAN Vineyard prefactor from form 1, THz": 17.0}], "directions": {"along [-110]": {"the hops in one period of r²SCAN's route, each in some orientation and sense": [1, 1], "limiting hop": {"r²SCAN": 1, "PBEsol": 1, "RPBE": 1}, "migration barrier, eV": {"r²SCAN": 0.8, "PBEsol": 0.7, "RPBE": 0.69, "spread": "0.11 eV, or 15% of their mean size"}, "activation energy, with its formation, eV": {"r²SCAN": 2.23, "PBEsol": 2.05, "RPBE": 1.96, "spread": "0.28 eV, or 13% of their mean size"}, "rates": {"r²SCAN unstable mode, i THz": 3.9, "r²SCAN Vineyard prefactor from form 1, in the fixed cell, THz": 7.5, "log10 of the passages over one such saddle each way, per second, over the number of defects in the lowest form": {"100 °C": {"r²SCAN": 2.1, "PBEsol": 3.5, "RPBE": 3.6, "spread": 1.5}, "300 °C": {"r²SCAN": 5.9, "PBEsol": 6.7, "RPBE": 6.8, "spread": 0.9}, "400 °C": {"r²SCAN": 6.9, "PBEsol": 7.7, "RPBE": 7.7, "spread": 0.8}}}, "log10 of the defect's own diffusion coefficient at 300 °C, in cm²/s": {"r²SCAN": -9.3, "PBEsol": -8.4, "RPBE": -8.3}, "log10 of δD, in cm³/s": {"100 °C": {"r²SCAN": -39.5, "PBEsol": -37.0, "RPBE": -35.8, "spread": 3.7}, "300 °C": {"r²SCAN": -29.0, "PBEsol": -27.4, "RPBE": -26.6, "spread": 2.4}, "400 °C": {"r²SCAN": -26.1, "PBEsol": -24.7, "RPBE": -24.0, "spread": 2.1}}, "limiting saddle, in r²SCAN": {"moving atoms": [{"element": "Al", "off the straight line": 0.04, "neighbours": {"Al": "1 at 2.57, 2 at 2.78", "Nb": "1 at 2.58"}}], "structure": {"elements, in order": "Al24Nb8Al23Nb8", "positions": [[0.0, 0.0, 6.5], [2.5372, 0.0, 7.8557], [1.0884, 2.2919, 7.8557], [3.6257, 2.2919, 9.2114], [1.0884, 2.2919, 10.5671], [2.5372, 0.0, 10.5671], [2.1769, 4.5838, 6.5], [4.7141, 4.5838, 7.8557], [3.2653, 6.8757, 7.8557], [5.8025, 6.8757, 9.2114], [3.2653, 6.8757, 10.5671], [4.7141, 4.5838, 10.5671], [5.0744, 0.0, 6.5], [7.6117, 0.0, 7.8557], [6.1629, 2.2919, 7.8557], [8.7001, 2.2919, 9.2114], [6.1629, 2.2919, 10.5671], [7.6117, 0.0, 10.5671], [7.2513, 4.5838, 6.5], [9.7885, 4.5838, 7.8557], [8.3397, 6.8757, 7.8557], [10.877, 6.8757, 9.2114], [8.3397, 6.8757, 10.5671], [9.7885, 4.5838, 10.5671], [3.6257, 2.2919, 6.5], [0.0, 0.0, 9.2114], [5.8025, 6.8757, 6.5], [2.1769, 4.5838, 9.2114], [8.7001, 2.2919, 6.5], [5.0744, 0.0, 9.2114], [10.877, 6.8757, 6.5], [7.2513, 4.5838, 9.2114], [0.0137, 0.0086, 11.8742], [2.5244, -0.0085, 13.3635], [1.0753, 2.2839, 13.3635], [3.7761, 2.387, 14.7655], [1.7855, 1.1287, 15.7917], [2.1769, 4.5749, 11.9168], [4.7302, 4.6058, 13.2501], [3.251, 6.8607, 13.2256], [5.829, 6.932, 14.82], [3.287, 6.8655, 15.8374], [4.7487, 4.615, 15.8946], [5.0665, 0.0038, 11.9169], [7.592, -0.0065, 13.2256], [6.1897, 2.2971, 13.2501], [8.7624, 2.2917, 14.82], [6.2059, 2.3098, 15.8945], [7.6118, 0.0239, 15.8375], [7.2591, 4.5887, 11.9209], [9.8053, 4.5852, 13.2426], [8.3482, 6.8902, 13.2426], [10.9043, 6.8929, 14.7772], [8.3721, 6.9344, 15.8433], [9.8554, 4.5879, 15.8434], [3.6336, 2.2969, 11.932], [-0.1117, -0.0706, 14.5206], [5.8055, 6.8782, 11.9278], [2.1903, 4.5975, 14.6289], [8.7036, 2.2935, 11.9278], [5.0926, 0.0063, 14.6289], [10.8741, 6.8739, 11.9085], [7.2855, 4.6054, 14.6672]]}}}, "across [-110]": {"the hops in one period of r²SCAN's route, each in some orientation and sense": [2, 2], "limiting hop": {"r²SCAN": 2, "PBEsol": 2, "RPBE": 2}, "migration barrier, eV": {"r²SCAN": 1.16, "PBEsol": 1.13, "RPBE": 1.03, "spread": "0.13 eV, or 12% of their mean size"}, "activation energy, with its formation, eV": {"r²SCAN": 2.6, "PBEsol": 2.48, "RPBE": 2.3, "spread": "0.30 eV, or 12% of their mean size"}, "rates": {"r²SCAN unstable mode, i THz": 2.5, "r²SCAN Vineyard prefactor from form 1, in the fixed cell, THz": 17.0, "log10 of the passages over one such saddle each way, per second, over the number of defects in the lowest form": {"100 °C": {"r²SCAN": -2.5, "PBEsol": -2.0, "RPBE": -0.7, "spread": 1.8}, "300 °C": {"r²SCAN": 3.0, "PBEsol": 3.3, "RPBE": 4.2, "spread": 1.2}, "400 °C": {"r²SCAN": 4.5, "PBEsol": 4.8, "RPBE": 5.5, "spread": 1.0}}}, "log10 of the defect's own diffusion coefficient at 300 °C, in cm²/s": {"r²SCAN": -12.0, "PBEsol": -11.7, "RPBE": -10.9}, "log10 of δD, in cm³/s": {"100 °C": {"r²SCAN": -44.0, "PBEsol": -42.4, "RPBE": -40.0, "spread": 4.0}, "300 °C": {"r²SCAN": -31.8, "PBEsol": -30.7, "RPBE": -29.1, "spread": 2.7}, "400 °C": {"r²SCAN": -28.4, "PBEsol": -27.5, "RPBE": -26.1, "spread": 2.3}}, "limiting saddle, in r²SCAN": {"moving atoms": [{"element": "Al", "off the straight line": 0.17, "neighbours": {"Al": "1 at 2.56, 1 at 2.60, 1 at 3.18", "Nb": "1 at 2.64, 1 at 3.16"}}], "structure": {"elements, in order": "Al24Nb8Al23Nb8", "positions": [[0.0, 0.0, 6.5], [2.5372, 0.0, 7.8557], [1.0884, 2.2919, 7.8557], [3.6257, 2.2919, 9.2114], [1.0884, 2.2919, 10.5671], [2.5372, 0.0, 10.5671], [2.1769, 4.5838, 6.5], [4.7141, 4.5838, 7.8557], [3.2653, 6.8757, 7.8557], [5.8025, 6.8757, 9.2114], [3.2653, 6.8757, 10.5671], [4.7141, 4.5838, 10.5671], [5.0744, 0.0, 6.5], [7.6117, 0.0, 7.8557], [6.1629, 2.2919, 7.8557], [8.7001, 2.2919, 9.2114], [6.1629, 2.2919, 10.5671], [7.6117, 0.0, 10.5671], [7.2513, 4.5838, 6.5], [9.7885, 4.5838, 7.8557], [8.3397, 6.8757, 7.8557], [10.877, 6.8757, 9.2114], [8.3397, 6.8757, 10.5671], [9.7885, 4.5838, 10.5671], [3.6257, 2.2919, 6.5], [0.0, 0.0, 9.2114], [5.8025, 6.8757, 6.5], [2.1769, 4.5838, 9.2114], [8.7001, 2.2919, 6.5], [5.0744, 0.0, 9.2114], [10.877, 6.8757, 6.5], [7.2513, 4.5838, 9.2114], [0.018, 0.0035, 11.9214], [2.5645, 0.0282, 13.2847], [1.0623, 2.3277, 13.2486], [1.9665, 2.2764, 15.6839], [2.62, -0.1836, 15.9094], [2.1812, 4.5808, 11.9039], [4.6914, 4.5794, 13.2215], [3.2753, 6.8858, 13.2433], [5.8015, 6.797, 14.8259], [3.2753, 6.8488, 15.8504], [4.5408, 4.327, 15.784], [5.0587, 0.0124, 11.9435], [7.6239, -0.0113, 13.2529], [6.1405, 2.2679, 13.2627], [8.7408, 2.2471, 14.7985], [6.1412, 2.1889, 15.8682], [7.6806, -0.0421, 15.8806], [7.2435, 4.5739, 11.9212], [9.7798, 4.599, 13.2386], [8.3361, 6.8723, 13.2598], [10.8804, 6.8779, 14.8428], [8.3766, 6.7518, 15.8879], [9.8733, 4.5192, 15.8396], [3.6207, 2.295, 11.8946], [0.0784, -0.0361, 14.641], [5.8082, 6.8727, 11.9309], [2.1475, 4.6675, 14.5882], [8.698, 2.29, 11.9285], [5.1086, -0.0543, 14.6879], [10.8723, 6.8846, 11.9289], [7.2392, 4.5056, 14.6507]]}}}}, "for reference, copper's vacancy on (111), calculated alike": {"migration barrier, eV": {"r²SCAN": 0.74, "PBEsol": 0.75, "RPBE": 0.63}, "activation energy, with its formation, eV": {"r²SCAN": 1.61, "PBEsol": 1.68}}, "run_times": ["r²SCAN relaxation of the crystal, and its stresses in each functional, in the DFT code (4 atoms): 45 s on 16 vCPUs (AMD EPYC).", "r²SCAN relaxation of the clean face in the DFT code (16 atoms): 22 s on 16 vCPUs (Intel Xeon).", "r²SCAN relaxation, 3 runs (63 to 64 atoms): 25 to 60 s each on 16 vCPUs (Intel Xeon).", "r²SCAN single point, with a search for lower electronic states, in the DFT code, 3 runs (63 to 64 atoms): 321 to 932 s each on 16 vCPUs (Intel Xeon, Intel Xeon 6975P-C).", "PBEsol single point, with a search for lower electronic states, in the DFT code, 3 runs (63 to 64 atoms): 83 to 373 s each on 16 vCPUs (Intel Xeon, Intel Xeon 6975P-C).", "RPBE single point, with a search for lower electronic states, in the DFT code, 3 runs (63 to 64 atoms): 91 to 134 s each on 16 vCPUs (AMD EPYC, Intel Xeon, Intel Xeon 6975P-C).", "r²SCAN vibrations in the DFT code (64 atoms): 172 s on 16 vCPUs (AMD EPYC).", "search for forms and paths on a learned potential, 2 runs (63 atoms): 151 to 206 s each on 16 vCPUs (AMD EPYC, Intel Xeon).", "r²SCAN single points on proposed structures in the DFT code, 2 runs (63 atoms): 39 to 217 s each on 16 vCPUs (Intel Xeon, Intel Xeon 6975P-C).", "r²SCAN climbing-image elastic band in the DFT code, 2 runs (63 atoms): 21 to 24 s each on one H100.", "PBEsol single point, with a search for lower electronic states, in the DFT code, 2 runs (63 atoms): 12 to 20 s each on one H100.", "r²SCAN single point, with a search for lower electronic states, in the DFT code, 2 runs (63 atoms): 27 to 30 s each on one H100.", "r²SCAN vibrations, for some of the atoms, in the DFT code, 6 runs (63 atoms): 32 to 66 s each on one H100.", "RPBE single point, with a search for lower electronic states, in the DFT code, 2 runs (63 atoms): 12 to 13 s each on one H100."]}